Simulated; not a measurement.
{"formula": "Nb5W4Fe", "space_group": "P4/mmm", "property": "electric field gradients and quadrupole couplings", "method": {"name": "r²SCAN", "program": "dft", "known_error": "In our tests on 74 crystals, none a known magnet or with a U, 83 quadrupole couplings lay typically 10% from the measured ones, but small ones can be far off, and in four salts with nearly degenerate d orbitals Fe's Mössbauer splittings were mostly 1.6 to 3 times too large."}, "notes": ["Spin–orbit coupling is left out, which can move the gradients at and beside W. In our tests it moved some heavy elements' by next to nothing, and Bi's in Bi₂Se₃ by over half.", "The gradients are those of the magnetic state, whose order, uneven filling of the orbitals or slight distortion can give a site a gradient or an asymmetry that the structure's symmetry forbids. An NQR line leaves out the hyperfine field of that order, which would split it.", "The remaining notes are on the crystal's structure and ground state.", "r²SCAN puts the magnetic metals Cr, Fe and Co too low in energy beside many of their compounds, so one that has been made can seem unstable, most of all where that element is among its competing phases.", "r²SCAN can give a metal moments that are too large, or that the real one lacks, and can choose the wrong order."], "caution": "Some of these results are doubtful; see the notes after them.", "values": {"sites": null}, "structure": {"cell": {"a": 3.213, "c": 15.934}, "sites": [["Nb", "1a", 0, 0, 0], ["Nb", "2g", 0, 0, 0.2038], ["Nb", "2g", 0, 0, 0.4052], ["W", "2h", 0.5, 0.5, 0.1014], ["W", "2h", 0.5, 0.5, 0.3052], ["Fe", "1d", 0.5, 0.5, 0.5]], "relaxed_in": "r²SCAN", "starting_structure": "a guess, made by putting other elements into a known structure and scaling its cell"}, "ground_state": {"method": "r²SCAN", "program": "dft", "energy_above_hull_meV_per_atom": 47, "magnetic_order": "antiferromagnetic"}, "notes_on_the_results": {"notes": ["The gradients are for atoms at rest. Vzz is the tensor's principal value of largest size, in 10²¹ V/m², and η its asymmetry. C_Q is the size of eQVzz/h, for ⁹³Nb, which has spin 9/2 and Q = −320 mb (Stone, IAEA, INDC(NDS)-0833, 2021). A site's number counts its element's sites in the structure's order. None is given as a value, since a gradient at Nb didn't settle.", "The gradient at Nb1 didn't settle, since its Vzz of about +0.29 changes by 0.19 on a coarser mesh of k-points.", "The gradient at Nb2 didn't settle, since its Vzz of about −0.51 changes by 0.21 on a coarser mesh of k-points.", "At Nb3, Vzz = +2.20 along c (towards a neighbouring Nb) and η = 0, so ⁹³Nb has C_Q = 17.0 MHz and its highest NQR line at 2.84 MHz.", "By Löwdin's projections, Nb3's d orbitals hold 4.36 electrons, and dxy + dx²−y² − (dxz + dyz)/2 − dz² is −0.01, with z along the axis of Vzz. These counts move charge from anions to cations, so they compare only between sites with like neighbours, and to about 0.03 electron. A positive imbalance makes Vzz more positive, but uneven p orbitals, which aren't counted, often outweigh it.", "Vzz at other sites: W1 +0.79, W2 +4.36, Fe −1.98.", "At another element's site that isn't called unsure, a coarser mesh of k-points may change the gradient by up to a quarter, or by 0.04 × 10²¹ V/m² where it is small."]}, "run_times": {"this_property": ["r²SCAN single point with electric field gradients, 2 runs (20 atoms, spin-polarised): 42 s (256 k-points) and 74 s (578 k-points) on 16 vCPUs (AMD EPYC).", "r²SCAN single point (20 atoms, 256 k-points, spin-polarised): 45 s on 16 vCPUs (AMD EPYC).", "Together these used 43 vCPU-minutes."]}}